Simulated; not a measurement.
{"material": "amorphous SiO₂/largely crystalline HfO₂ with an oxide layer of 75% Gd and 25% Dy", "family": "dipole layers between amorphous silica and largely crystalline hafnia", "design": {"dopant": "Dy", "codopant": "Gd", "share": 75}, "added_cations_1e14_per_cm2": {"Dy": 1.81, "Gd": 5.44}, "method": "Learned potentials made this structure. NEP89 quenched the two films, and PET-MAD relaxed them, and then, with every mass set to 25 u, melted the middle of the stack at 5000 K, held it at 3200 K for 4.5 ps, cooled it to 1400 K in 9 ps and then to 100 K, and relaxed it. r²SCAN in VASP at 420 eV (PAW, Γ point, dipole correction) then relaxed it for up to 12 steps, towards 0.12 eV/Å. Atoms tagged 0 stayed where the potentials put them, and those tagged 2 moved as one body. A threshold shift is the vacuum step of a blank, which is the same stack with a layer of HfO₂, less this stack's. The learned potential is poor for open 4f shells, so it melted Y in place of Dy, and only the DFT relaxation tells the two apart. There Dy is trivalent, with its 4f electrons held in the core, so their levels are left out of the gap. The learned potential is poor for open 4f shells, so it melted Y in place of Gd, and only the DFT relaxation tells the two apart. There Gd is trivalent, with its 4f electrons held in the core, so their levels are left out of the gap. Our DFT code has no PAW file of Eu, Gd or Yb with 4f in the core, so VASP calculated these cells. The undoped ones are our DFT code's.", "check_against_measurements": "This method missed its check: for six elements, differences between mean shifts were 0.32 V off, where 0.25 was allowed and predicting no change gives 0.44. That supports a large change's direction, and not its size. The other quantities are unchecked. Measured with Dy alone, in other stacks: about −0.25 V from a 1 nm cap, of which an unknown share reached the interface (Van Elshocht et al., Journal of Vacuum Science and Technology B 27, 209, 2009). Measured with Gd alone, in other stacks: about −0.35 V from a cap of unknown dose, though +0.11 V without the gate's silicon overlayer (Caraveo-Frescas et al., Applied Physics Letters, 2012).", "limits": "There is no silicon channel, gate metal or fixed charge, and the layer was put at the interface by hand. The potentials have no explicit long-range electrostatics. PET-MAD's energies favour large dipoles more than r²SCAN's do, so it probably exaggerates differences between layers. The slab's free faces can set its gap. The melt's height is fixed by an assumed volume for each oxide, which the added thickness mostly repeats.", "note": "This is one small glass. Its step scatters from glass to glass by 0.6 to 1.2 V, depending on the layer, so only the mean of many is a prediction. A state's shares are of its weight inside VASP's PAW spheres, and another division would give other shares.", "caution": "Some of these results are doubtful; see the notes after them.", "zero_of_the_shifts": "The blank only adds HfO₂ to HfO₂, which should shift nothing, yet its vacuum step lies 0.26 ± 0.05 V from that of the stack with no layer, for an unknown cause. So the zero of these shifts is unsure by about that much, and those from the blank were mostly more negative than the measured ones.", "threshold_shift_of_all_cells_V": {"mean": -0.475, "standard_error": 0.069, "cells": 128, "mean_from_the_stack_with_no_layer": -0.21}, "r2SCAN": {"vacuum_step_hafnia_less_silica_eV": -0.821, "slab_gap_eV": 4.439, "highest_filled_state_shares": {"O": 0.9, "Si": 0.0, "Hf": 0.03, "Gd": 0.05, "Dy": 0.02}, "lowest_empty_state_shares": {"O": 0.14, "Si": 0.0, "Hf": 0.86, "Gd": 0.0, "Dy": 0.0}, "threshold_shift_V": -0.724, "largest_force_left_eV_per_angstrom": 0.142, "dopants": {"Dy": {"effective_coordination_number": 5.78, "oxygen_bond_angstrom": 2.307, "share_of_its_oxygens_on_Si": 0.58, "share_of_its_oxygens_on_Hf": 0.42}, "Gd": {"effective_coordination_number": 5.54, "oxygen_bond_angstrom": 2.303, "share_of_its_oxygens_on_Si": 0.31, "share_of_its_oxygens_on_Hf": 0.73}}, "Si_O_Si_bridges": 42, "oxygens_on_one_Si": 12, "O_O_bonds": 0}, "structure_from_the_learned_potentials": {"cell_angstrom": [10.5, 10.5, 29.0], "elements": "O Si Si Si O O O Si O O O O O O O Si O O Si Si O O Si O O Si O O Si O Si O Si O Si O O O Si O O O O O Si Si O O O Si O O O O Si O O Si O O O O O Si O Si O Si Si Si O O O O O Hf O Hf O O Hf Hf Hf Hf Hf O O O Hf O O O O Hf O Hf O O O O O O O O O O O O O Hf O Hf Hf O Hf Hf O O O O Hf Hf O O O Hf O O Hf O Hf Hf Hf O O O Hf O O O O Hf O O O O Gd Gd O O Gd O Gd Dy O O Gd O Dy Gd O O O O", "tags": "11101010011010101100010010001110100001111110111101101010100001010011101011112111111121212122222122121222122212212221111121112221112222112212212111111111111111111111", "positions_angstrom": [[0.812, 8.334, 12.713], [6.102, 9.831, 10.063], [2.054, 8.059, 11.758], [6.634, 8.382, 7.343], [7.702, 5.112, 15.398], [3.826, 2.789, 8.658], [7.44, 10.196, 10.998], [9.465, 2.589, 8.111], [0.504, 2.255, 7.647], [7.452, 3.172, 13.704], [1.479, 7.85, 10.204], [0.215, 10.23, 7.604], [5.243, 8.906, 11.069], [9.564, 5.928, 5.923], [5.268, 0.631, 9.61], [0.152, 10.073, 5.969], [1.055, 1.678, 16.463], [5.79, 2.974, 10.494], [8.408, 1.641, 5.674], [4.251, 2.934, 7.118], [5.741, 6.997, 7.345], [3.415, 1.903, 11.045], [5.97, 5.375, 7.266], [7.142, 5.053, 6.202], [7.696, 7.508, 11.554], [5.689, 0.572, 5.936], [8.088, 7.968, 6.8], [10.138, 7.206, 8.234], [2.385, 2.7, 12.032], [3.005, 6.774, 11.996], [8.477, 6.056, 11.511], [8.391, 1.663, 7.309], [6.18, 4.533, 10.282], [6.766, 9.087, 8.785], [2.854, 0.858, 5.982], [1.548, 0.157, 5.31], [4.211, 0.313, 5.266], [1.009, 0.812, 9.83], [10.432, 7.543, 9.813], [8.61, 9.364, 13.079], [7.64, 4.85, 10.876], [9.825, 0.992, 12.036], [5.076, 5.422, 11.086], [4.683, 4.481, 6.819], [8.441, 8.976, 11.493], [4.631, 9.498, 12.507], [7.622, 0.166, 15.051], [8.425, 5.697, 13.101], [3.076, 2.492, 6.057], [8.465, 4.367, 14.095], [9.859, 6.275, 10.71], [6.43, 4.784, 8.702], [9.578, 8.838, 10.37], [9.149, 4.119, 7.714], [8.563, 9.364, 14.77], [2.651, 0.53, 7.592], [3.005, 9.401, 12.13], [9.586, 7.378, 6.7], [9.504, 0.503, 5.275], [8.792, 3.213, 5.275], [6.974, 1.133, 5.085], [3.028, 4.154, 12.285], [6.045, 9.573, 6.43], [4.552, 2.054, 9.939], [5.433, 1.809, 6.973], [8.686, 4.574, 6.22], [0.964, 2.932, 11.276], [10.483, 1.736, 10.769], [3.919, 5.486, 12.258], [1.196, 0.878, 8.226], [9.363, 2.326, 9.713], [10.424, 8.464, 5.803], [8.472, 2.771, 20.31], [2.186, 1.827, 13.367], [1.446, 5.165, 19.601], [6.736, 3.486, 16.39], [10.241, 1.309, 22.1], [3.241, 4.103, 19.695], [5.016, 7.762, 20.225], [6.562, 4.948, 17.782], [3.602, 5.293, 15.685], [10.127, 4.095, 19.82], [1.459, 1.615, 18.526], [10.09, 8.986, 19.643], [6.741, 5.088, 23.488], [3.566, 8.038, 18.076], [4.992, 9.04, 23.853], [4.951, 2.627, 20.234], [4.993, 7.672, 22.382], [2.114, 3.953, 15.587], [3.237, 3.837, 21.902], [6.741, 6.555, 22.094], [10.244, 3.837, 21.905], [10.241, 5.086, 23.491], [3.239, 1.308, 22.097], [6.87, 8.981, 19.727], [4.988, 3.79, 23.853], [1.494, 9.036, 23.854], [3.227, 2.697, 18.167], [10.24, 6.556, 22.098], [8.504, 7.912, 20.35], [1.493, 3.79, 23.865], [1.49, 0.979, 23.915], [8.491, 0.983, 23.914], [4.879, 3.442, 15.697], [8.487, 6.234, 23.912], [6.748, 3.835, 21.905], [4.992, 0.981, 23.907], [3.47, 5.317, 17.816], [4.992, 2.422, 22.381], [6.748, 9.085, 21.899], [0.172, 3.589, 16.162], [1.49, 7.671, 22.379], [1.49, 6.233, 23.912], [8.492, 7.673, 22.38], [3.412, 9.061, 19.807], [5.284, 10.24, 19.627], [6.753, 7.701, 18.2], [5.321, 0.433, 12.789], [1.527, 8.181, 20.082], [10.241, 10.333, 23.485], [6.805, 3.841, 19.696], [2.905, 0.312, 19.104], [2.488, 6.938, 15.829], [3.243, 6.557, 22.098], [6.743, 10.336, 23.484], [10.243, 9.086, 21.898], [6.503, 2.4, 18.131], [4.765, 1.304, 18.516], [8.634, 2.668, 16.297], [1.49, 2.424, 22.389], [8.493, 2.426, 22.386], [3.24, 10.333, 23.484], [8.496, 3.791, 23.863], [5.008, 8.532, 13.792], [8.27, 10.073, 18.844], [3.24, 5.085, 23.489], [6.745, 1.307, 22.094], [0.233, 0.076, 18.628], [4.993, 6.233, 23.915], [8.494, 9.04, 23.855], [5.107, 6.523, 18.363], [3.24, 9.085, 21.897], [8.514, 5.162, 19.375], [10.356, 2.91, 18.248], [9.982, 3.961, 14.322], [1.517, 6.69, 17.882], [8.473, 6.444, 17.403], [4.511, 0.477, 16.725], [8.03, 7.963, 15.351], [9.164, 0.709, 17.084], [10.103, 7.794, 18.092], [6.395, 6.851, 14.32], [3.145, 1.818, 15.447], [10.003, 9.855, 15.323], [2.573, 10.187, 14.982], [3.861, 8.811, 15.876], [4.582, 5.594, 13.742], [7.394, 1.104, 13.027], [0.979, 10.303, 13.603], [10.399, 5.339, 17.054], [1.53, 2.66, 20.278], [5.046, 5.124, 19.864], [5.198, 6.713, 16.149]]}, "structure_after_r2SCAN": {"cell_angstrom": [10.5, 10.5, 29.0], "elements": "O Si Si Si O O O Si O O O O O O O Si O O Si Si O O Si O O Si O O Si O Si O Si O Si O O O Si O O O O O Si Si O O O Si O O O O Si O O Si O O O O O Si O Si O Si Si Si O O O O O Hf O Hf O O Hf Hf Hf Hf Hf O O O Hf O O O O Hf O Hf O O O O O O O O O O O O O Hf O Hf Hf O Hf Hf O O O O Hf Hf O O O Hf O O Hf O Hf Hf Hf O O O Hf O O O O Hf O O O O Gd Gd O O Gd O Gd Dy O O Gd O Dy Gd O O O O", "tags": "11101010011010101100010010001110100001111110111101101010100001010011101011112111111121212122222122121222122212212221111121112221112222112212212111111111111111111111", "positions_angstrom": [[0.835, 8.339, 12.682], [6.143, 9.847, 10.048], [2.085, 8.031, 11.744], [6.634, 8.382, 7.343], [8.15, 5.03, 15.286], [3.826, 2.789, 8.658], [7.486, 10.172, 10.978], [9.465, 2.589, 8.111], [0.504, 2.255, 7.647], [7.784, 3.14, 13.673], [1.527, 7.84, 10.177], [0.215, 10.23, 7.604], [5.292, 8.888, 11.003], [9.564, 5.928, 5.923], [5.328, 0.653, 9.586], [0.152, 10.073, 5.969], [1.569, 1.452, 16.158], [5.786, 2.984, 10.514], [8.408, 1.641, 5.674], [4.251, 2.934, 7.118], [5.741, 6.997, 7.345], [3.415, 1.838, 10.995], [5.97, 5.375, 7.266], [7.142, 5.053, 6.202], [7.801, 7.484, 11.624], [5.689, 0.572, 5.936], [8.088, 7.968, 6.8], [10.138, 7.206, 8.234], [2.405, 2.649, 11.989], [2.953, 6.695, 12.017], [8.575, 6.031, 11.445], [8.391, 1.663, 7.309], [6.15, 4.545, 10.262], [6.766, 9.087, 8.785], [2.854, 0.858, 5.982], [1.548, 0.157, 5.31], [4.211, 0.313, 5.266], [0.985, 0.799, 9.824], [10.484, 7.549, 9.783], [8.692, 9.419, 13.06], [7.57, 4.905, 10.92], [9.772, 1.024, 12.009], [4.973, 5.446, 10.897], [4.683, 4.481, 6.819], [8.514, 8.981, 11.504], [4.708, 9.43, 12.464], [7.628, 0.269, 14.92], [8.75, 5.611, 12.989], [3.076, 2.492, 6.057], [8.892, 4.297, 13.982], [9.907, 6.234, 10.592], [6.43, 4.784, 8.702], [9.614, 8.822, 10.348], [9.149, 4.119, 7.714], [8.581, 9.458, 14.758], [2.651, 0.53, 7.592], [3.091, 9.313, 12.082], [9.586, 7.378, 6.7], [9.504, 0.503, 5.275], [8.792, 3.213, 5.275], [6.974, 1.133, 5.085], [3.088, 4.085, 12.236], [6.045, 9.573, 6.43], [4.57, 2.048, 9.928], [5.433, 1.809, 6.973], [8.686, 4.574, 6.22], [0.982, 2.916, 11.253], [10.472, 1.738, 10.761], [3.933, 5.444, 12.166], [1.196, 0.878, 8.226], [9.359, 2.347, 9.708], [10.424, 8.464, 5.803], [8.967, 2.394, 19.949], [2.241, 1.726, 13.292], [1.95, 4.815, 19.395], [7.191, 3.263, 16.061], [10.742, 0.962, 21.76], [3.742, 3.767, 19.396], [5.484, 7.44, 19.945], [6.992, 4.601, 17.564], [4.011, 5.05, 15.47], [10.641, 3.777, 19.497], [1.969, 1.287, 18.176], [10.543, 8.718, 19.364], [7.242, 4.741, 23.148], [4.049, 7.702, 17.846], [5.494, 8.693, 23.513], [5.487, 2.278, 19.891], [5.494, 7.325, 22.042], [2.568, 3.708, 15.343], [3.738, 3.491, 21.562], [7.242, 6.209, 21.754], [10.746, 3.491, 21.566], [10.742, 4.74, 23.151], [3.74, 0.962, 21.757], [7.317, 8.623, 19.478], [5.49, 3.444, 23.513], [1.995, 8.69, 23.514], [3.747, 2.386, 17.861], [10.741, 6.21, 21.758], [8.994, 7.546, 20.016], [1.994, 3.443, 23.525], [1.992, 0.633, 23.575], [8.992, 0.636, 23.574], [5.329, 3.225, 15.39], [8.989, 5.888, 23.572], [7.249, 3.489, 21.565], [5.493, 0.634, 23.567], [3.93, 4.997, 17.603], [5.493, 2.075, 22.042], [7.25, 8.738, 21.559], [0.644, 3.338, 15.904], [1.992, 7.325, 22.04], [1.991, 5.886, 23.572], [8.993, 7.327, 22.04], [3.904, 8.771, 19.507], [5.754, 9.899, 19.266], [7.183, 7.382, 17.948], [5.341, 0.391, 12.794], [2.006, 7.883, 19.771], [10.742, 9.987, 23.146], [7.293, 3.497, 19.392], [3.392, -0.03, 18.705], [2.878, 6.661, 15.635], [3.744, 6.211, 21.758], [7.245, 9.99, 23.144], [10.744, 8.739, 21.558], [7.078, 2.01, 17.754], [5.261, 0.989, 18.179], [9.12, 2.601, 16.007], [1.992, 2.078, 22.049], [8.994, 2.079, 22.047], [3.742, 9.986, 23.144], [8.998, 3.445, 23.524], [5.227, 8.379, 13.618], [8.71, 9.806, 18.791], [3.741, 4.739, 23.149], [7.246, 0.961, 21.755], [0.654, -0.141, 18.431], [5.494, 5.887, 23.575], [8.996, 8.693, 23.516], [5.567, 6.189, 18.116], [3.742, 8.738, 21.557], [8.984, 4.813, 19.156], [10.806, 2.541, 17.955], [10.428, 3.934, 14.122], [1.985, 6.414, 17.719], [8.936, 6.155, 17.255], [4.957, 0.229, 16.402], [8.084, 8.021, 15.252], [9.372, 0.77, 17.264], [10.577, 7.572, 17.794], [6.733, 6.711, 14.098], [3.622, 1.595, 15.128], [10.002, 9.939, 15.371], [2.878, 9.958, 14.813], [4.225, 8.584, 15.69], [4.797, 5.488, 13.538], [7.49, 1.107, 12.918], [1.078, 10.261, 13.737], [10.888, 4.971, 16.992], [2.03, 2.31, 19.938], [5.531, 4.786, 19.617], [5.599, 6.396, 15.949]]}, "notes_on_the_results": {"known_limit": "Where our DFT code holds a lanthanide's 4f shell in the core, it uses pslibrary's PAW files with an added f projector. That projector was set by agreement with VASP, so a repeat in VASP isn't wholly independent. "}, "run_times": ["melt and quench of 2 cells with the learned potential PET-MAD, 64 runs (164 atoms): 1,963 to 4,196 s each on 4 vCPUs (AMD EPYC, Intel Xeon).", "r²SCAN relaxation in VASP, 128 runs (164 atoms): 984 to 3,728 s each on 16 vCPUs (AMD EPYC, Intel Xeon).", "HSE06 single point in VASP, 4 runs (164 atoms): 1,331 to 1,927 s each on 16 vCPUs (AMD EPYC, Intel Xeon)."]}